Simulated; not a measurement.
{"what": "The passage of one Zr atom through monolayer GaSe with one Se vacancy in the upper face.", "series": ["Metals through monolayer GaSe with one Se vacancy in the upper face (the metal changes)", "Zr through openings in monolayer GaSe (the opening changes)", "Zr through sheets with one chalcogen vacancy in the upper face (the sheet changes)"], "method": "Plane-wave PAW DFT in our DFT code, with a smooth cutoff about 450 eV, Gaussian smearing of 0.01 eV, a dipole correction and a search for lower electronic states at each minimum and top. Structures, and every value that names no other method, are from r²SCAN+rVV10 on Γ alone, at its own lattice constant. The values of HSE06+rVV10, rev-vdW-DF2, RPBE are single points at those structures, and not their own minima or saddles. HSE06's rVV10 has our DFT code's own fitted damping. RPBE has no dispersion. Each value under energies includes the change that r²SCAN+rVV10 gave on a Γ-centred 3×3 k-mesh. The periodic cell is neutral, with one guest, and the sheet free-standing, with no substrate, metal film or field. Energies are static, with no zero-point or thermal terms, and with collinear spin and no spin–orbit coupling.", "search": "The learned potential PET-MAD-S 1.6 proposed the structures: it dropped the atom on up to ten spots of each face (or of one, where they're alike) and put it at 16 random places in the sheet, all within 2.8 Å of the defect's middle, and relaxed 14 ways through, of which 2 had their minima relaxed in DFT. The minima and tops given here were then relaxed in r²SCAN+rVV10, with every atom free and the cell fixed, the tops by a climbing elastic band. The atom was also dropped into the widest channel in r²SCAN+rVV10 itself. The path is the lowest over all those hops, which may be joined through copies by symmetry. Hops that looked far lower than the highest weren't climbed. No path was tried on which the atom stays behind in place of one of the sheet's, so a lower route may exist.", "lab_check": "The barriers are unchecked, as we found no measured one for a metal's passage through a known opening. Against related measurements, mostly on supported sheets or bulk crystals, r²SCAN+rVV10 missed two of our marks. Taking a top under the free atom's energy plus 0.3 eV as passable, it gave 4 of 5 reported outcomes (3 of them inferred with DFT's help), but not the only one that was blocked, Au at bilayer silica. For K on graphene it gave a binding 46% (0.46 eV) stronger, and a height just over 7% lower, than those on graphite, against marks of 25% and 7%. It met our marks on 6 bond lengths in graphene's holes (1.2% off on average; 4 are EXAFS fits of N-doped carbon powders) and on adatoms' sites and magnetism (5 of 6 right, but not Co's site).", "known_errors": "The search can miss a lower path or minimum. A second one, with other random starts and twice the effort, moved 5 of 58 random cases' barriers by over 0.1 eV: one down by 0.4 eV (53%), and four up by 8 to 14%. Another learned potential led DFT to a barrier over 0.1 eV lower in 2 of 27 (by 4 to 5%), and to such a deeper minimum in 1 of 28 (by 7% of its binding). Cells about twice as large moved 10 barriers by 0.05 eV on average (1.5% of their mean, but 45% of the smallest), and their binding energies by up to 7%, though the cases that depend most on the k-mesh weren't among them. In 4 cases VASP, on the same structures, differed by up to 0.02 eV in the barrier (at most 8%) and up to 0.13 eV in the binding energy (29% of that one).", "definitions": "A minimum counts if the guest has pulled none of the sheet's atoms from its place and lies within 3.6 Å of the defect's axis, or else only where no other was found. A landing is the lowest such one that an atom dropped from that side relaxed into, which can lie within the sheet, or at which the proposed paths stopped at over 2.9 Å from the middle on that side, if the way from there has the same top. A barrier is the path's top over that landing, so it leaves out the energy to get away again afterwards. The binding energy is the free atom's and the empty sheet's, less that of the deepest minimum that counts, which needn't lie on the path. A height is over the sheet's middle plane, as that lies about the atom. The solid metal is hcp Zr. An atom is out of its place if it has lost over half of its bonds or, except at a landing, if the guest has taken its site. Such exchanges weren't searched for, and can lie much deeper.", "empty_sheet": {"cell": "Ga32Se31", "unstrained_lattice_constant_A": 3.751, "faces_are_alike": false, "widest_straight_channel_radius_to_the_nuclei_A": 2.03, "cell_moment_muB": {"r²SCAN+rVV10": 0.0, "HSE06+rVV10": 0.0, "rev-vdW-DF2": 0.0, "RPBE": 0.0}, "highest_filled_and_lowest_empty_level_from_the_upper_vacuum_eV": {"r²SCAN+rVV10": [-5.81, -3.96], "HSE06+rVV10": [-6.02, -3.8]}, "about": "This is the lowest form that was found from starts near the plain cut. One whose atoms have hopped to other sites could be lower.", "largest_move_as_the_opening_relaxed_A": 0.32}, "free_atom_moment_muB": {"r²SCAN+rVV10": 4.0, "HSE06+rVV10": 4.0, "rev-vdW-DF2": 2.0, "RPBE": 2.0}, "outcome": "A trap lies on the path, out of which the atom has to climb about 3.9 eV in r²SCAN+rVV10, more than the barrier from above. On the way from below the atom meets a trap, out of which it has to climb about 2.4 eV in r²SCAN+rVV10, more than the barrier from that side. In r²SCAN+rVV10 the cell's moment is 0 μB at the upper landing and 2 at the top, so the barrier assumes that the spin changes freely on the way.", "energies": {"barrier_from_above_eV": {"r²SCAN+rVV10": 2.17, "HSE06+rVV10": 2.18, "rev-vdW-DF2": 2.13, "RPBE": 2.09}, "barrier_from_below_eV": {"r²SCAN+rVV10": 0.21, "HSE06+rVV10": 0.18, "rev-vdW-DF2": 0.22, "RPBE": 0.26}, "binding_energy_eV": {"r²SCAN+rVV10": 5.42, "HSE06+rVV10": 5.69, "rev-vdW-DF2": 5.77, "RPBE": 4.99}, "top_over_the_free_atom_eV": {"r²SCAN+rVV10": -2.63, "HSE06+rVV10": -2.85, "rev-vdW-DF2": -2.92, "RPBE": -2.2}, "top_over_the_deepest_minimum_eV": {"r²SCAN+rVV10": 2.79, "HSE06+rVV10": 2.84, "rev-vdW-DF2": 2.85, "RPBE": 2.79}, "deepest_minimum_over_the_solid_metal_eV": {"r²SCAN+rVV10": 0.54}, "top_over_the_solid_metal_eV": {"r²SCAN+rVV10": 3.33}}, "agreement": {"barrier_from_above": "The 4 functionals span 0.09 eV (4% of r²SCAN+rVV10's value), and agree on the sign.", "binding_energy": "The 4 functionals span 0.78 eV (14% of r²SCAN+rVV10's value), and agree on the sign.", "top_over_the_free_atom": "The 4 functionals span 0.72 eV (27% of r²SCAN+rVV10's value), and agree on the sign."}, "landing_from_above": {"height_A": 2.94, "nearest_neighbours_A": {"Ga": [2.62, 2.62, 2.92], "Se": [2.77, 2.77]}, "guest_hirshfeld_moment_muB": 0.0, "guest_bader_charge_e": 1.31, "largest_move_of_a_sheet_atom_A": 0.47, "cell_moment_muB": {"r²SCAN+rVV10": 0.0, "HSE06+rVV10": 0.0, "rev-vdW-DF2": 0.0, "RPBE": 0.0}, "highest_filled_and_lowest_empty_level_from_the_upper_vacuum_eV": {"r²SCAN+rVV10": [-5.1, -3.94], "HSE06+rVV10": [-5.37, -3.69]}}, "landing_from_below": {"height_A": -3.95, "nearest_neighbours_A": {"Se": [2.63, 2.64, 2.64]}, "guest_hirshfeld_moment_muB": 1.74, "guest_bader_charge_e": 1.21, "sheet_bonds_made": ["Ga–Ga from 3.21 to 2.55 Å", "Ga–Ga from 3.21 to 2.55 Å"], "largest_move_of_a_sheet_atom_A": 0.75, "cell_moment_muB": {"r²SCAN+rVV10": 2.0, "HSE06+rVV10": 2.0, "rev-vdW-DF2": 2.0, "RPBE": 2.0}, "highest_filled_and_lowest_empty_level_from_the_upper_vacuum_eV": {"r²SCAN+rVV10": [-4.9, -4.2], "HSE06+rVV10": [-5.3, -3.95]}}, "deepest_minimum": {"height_A": 0.17, "nearest_neighbours_A": {"Ga": [2.61, 2.61, 2.61, 2.67, 2.67, 2.67], "Se": [2.85]}, "guest_hirshfeld_moment_muB": 0.0, "guest_bader_charge_e": 1.31, "sheet_bonds_opened": ["Ga–Ga from 2.46 to 3.12 Å", "Ga–Ga from 2.46 to 3.12 Å", "Ga–Ga from 2.46 to 3.12 Å"], "largest_move_of_a_sheet_atom_A": 0.47, "cell_moment_muB": {"r²SCAN+rVV10": 0.0, "HSE06+rVV10": 0.0, "rev-vdW-DF2": 0.0, "RPBE": 0.0}, "highest_filled_and_lowest_empty_level_from_the_upper_vacuum_eV": {"r²SCAN+rVV10": [-5.61, -4.02], "HSE06+rVV10": [-5.86, -3.89]}}, "top_of_the_path": {"height_A": -3.72, "nearest_neighbours_A": {"Se": [2.58, 2.6, 2.65]}, "guest_hirshfeld_moment_muB": 1.62, "guest_bader_charge_e": 1.23, "sheet_bonds_opened": ["Ga–Se from 2.50 to 3.26 Å"], "sheet_bonds_made": ["Ga–Ga from 3.21 to 2.50 Å", "Ga–Ga from 3.21 to 2.55 Å"], "largest_move_of_a_sheet_atom_A": 0.82, "cell_moment_muB": {"r²SCAN+rVV10": 2.0, "HSE06+rVV10": 2.0, "rev-vdW-DF2": 2.0, "RPBE": 2.0}, "highest_filled_and_lowest_empty_level_from_the_upper_vacuum_eV": {"r²SCAN+rVV10": [-4.8, -4.17], "HSE06+rVV10": [-5.15, -3.89]}, "energy_of_bending_the_sheet_alone_eV": 2.19}, "lower_minimum_with_an_atom_of_the_sheet_out_of_its_place": {"under_the_deepest_that_counts_eV": 1.11, "height_A": -0.24, "from_the_axis_A": 2.42, "nearest_neighbours_A": {"Se": [2.65, 2.71, 2.71, 2.76, 2.76], "Ga": [2.74]}, "sheet_bonds_opened": ["Ga–Se from 2.46 to 4.90 Å", "Ga–Se from 2.46 to 4.90 Å"], "sheet_bonds_made": ["Ga–Ga from 4.21 to 2.39 Å", "Ga–Ga from 4.21 to 2.39 Å"]}, "path": {"about": "From above to below, in r²SCAN+rVV10, without the finer mesh. Energies count from the landing from above, and the images' include the smearing's entropy.", "steps": [{"minimum_eV": 0.0, "height_A": 2.94, "nearest_neighbours_A": {"Ga": [2.62, 2.62, 2.92], "Se": [2.77, 2.77]}}, {"hop": "climbed", "top_eV": 0.66, "images_height_A": [2.94, 2.88, 2.6, 2.09, 1.55, 1.46, 1.45], "images_eV": [0.0, 0.1, 0.67, 0.3, 0.1, 0.19, 0.15], "images_cell_moment_muB": [0, 0, 0, 0, 0, 0, 0], "its_dips_relaxed": [{"minimum_eV": 0.1, "height_A": 1.51, "nearest_neighbours_A": {"Ga": [2.56, 2.77, 2.93, 2.94], "Se": [2.72, 2.79, 3.05]}}]}, {"minimum_eV": 0.15, "height_A": 1.45, "nearest_neighbours_A": {"Ga": [2.6, 2.83, 2.86, 2.86], "Se": [2.74, 2.95]}}, {"hop": "climbed", "top_eV": 0.53, "images_height_A": [1.45, 1.36, 1.28, 0.94, 0.51, 0.38, 0.26, 0.19, 0.17], "images_eV": [0.15, 0.18, 0.28, 0.55, 0.14, 0.22, 0.1, -0.41, -0.67], "images_cell_moment_muB": [0, 0, 0, 0, 0, 0, 0, 0, 0], "its_dips_relaxed": [{"minimum_eV": -0.42, "height_A": 0.43, "nearest_neighbours_A": {"Ga": [2.6, 2.64, 2.78, 2.9, 2.94, 3.0], "Se": [2.72, 2.85]}}]}, {"minimum_eV": -0.67, "height_A": 0.17, "nearest_neighbours_A": {"Ga": [2.61, 2.61, 2.61, 2.67, 2.67, 2.67], "Se": [2.85]}}, {"hop": "climbed", "top_eV": 0.37, "images_height_A": [0.17, -0.13, -0.39, -0.64, -0.86, -1.35, -1.45, -1.47, -1.47], "images_eV": [-0.67, 0.36, 0.26, 0.29, 0.37, -0.31, -0.74, -1.39, -1.39], "images_cell_moment_muB": [0, 0, 0, 0, 0, 0, 0, 0, 0], "its_dips_relaxed": [{"minimum_eV": 0.11, "height_A": -0.55, "nearest_neighbours_A": {"Se": [2.72], "Ga": [2.75, 2.76, 2.77, 2.8, 2.8, 2.9]}}]}, {"minimum_eV": -1.39, "height_A": -1.47, "nearest_neighbours_A": {"Se": [2.55, 2.55, 2.59], "Ga": [2.6, 2.96]}}, {"hop": "not climbed, as it looked far lower than the highest"}, {"minimum_eV": -1.78, "height_A": -0.24, "nearest_neighbours_A": {"Se": [2.65, 2.71, 2.71, 2.76, 2.76], "Ga": [2.74]}}, {"hop": "not climbed, as it looked far lower than the highest"}, {"minimum_eV": -1.39, "height_A": -1.46, "nearest_neighbours_A": {"Se": [2.55, 2.55, 2.59], "Ga": [2.6, 2.96]}}, {"hop": "climbed", "top_eV": -0.36, "images_height_A": [-1.46, -1.47, -1.45, -1.44, -1.5, -1.69, -1.87, -1.95, -1.94], "images_eV": [-1.39, -1.35, -1.22, -1.03, -0.66, -0.36, -0.48, -0.56, -0.58], "images_cell_moment_muB": [0, 0, 0, 0, 0, 0, 0, 0, 0]}, {"minimum_eV": -0.58, "height_A": -1.94, "nearest_neighbours_A": {"Se": [2.51, 2.57, 2.57], "Ga": [2.71]}}, {"hop": "climbed", "top_eV": 2.12, "images_height_A": [-1.94, -1.45, -1.57, -3.03, -3.35, -3.54, -3.13, -3.72, -3.95], "images_eV": [-0.58, -1.0, -0.3, 0.67, 1.02, 1.3, 1.42, 2.12, 1.96], "images_cell_moment_muB": [0.0, 0.0, 0.0, 0.0, 0.0, 0.0, 2.0, 2.0, 2.0], "its_dips_relaxed": [{"minimum_eV": -1.12, "height_A": -1.49, "nearest_neighbours_A": {"Se": [2.54, 2.6, 2.61], "Ga": [2.68, 2.92]}}]}, {"minimum_eV": 1.96, "height_A": -3.95, "nearest_neighbours_A": {"Se": [2.63, 2.64, 2.64]}}], "crosses_this_far_from_the_axis_A": 0.2}, "structures": {"about": "Cartesian positions in Å, from r²SCAN+rVV10, of the guest and of 24 of the sheet's atoms about its way.", "cell": [[15.003, 0.0, 0.0], [-7.501, 12.993, 0.0], [0.0, 0.0, 19.0]], "empty": ["Ga -1.61 0.93 1.16", "Ga -1.81 1.04 -1.29", "Se 0.00 0.00 -2.59", "Se -1.82 3.13 2.33", "Se -1.87 3.25 -2.37", "Ga 0.00 -1.85 1.16", "Ga 0.00 -2.09 -1.29", "Se 1.80 -3.14 2.33", "Se 1.88 -3.25 -2.37", "Ga 1.61 0.93 1.16", "Ga 1.81 1.04 -1.29", "Se 3.62 0.01 2.33", "Se 3.75 -0.01 -2.37", "Se 1.82 3.13 2.33", "Se 1.87 3.25 -2.37", "Ga -5.58 1.08 1.24", "Ga -5.61 1.08 -1.19", "Se -3.62 0.01 2.33", "Se -3.75 -0.01 -2.37", "Ga -1.85 -5.37 1.24", "Ga -3.75 -2.16 1.22", "Ga -3.76 -2.17 -1.21", "Se -1.80 -3.14 2.33", "Se -1.88 -3.25 -2.37"], "landing_from_above": ["Zr -0.92 -0.53 2.80", "Ga -1.66 1.13 0.92", "Ga -1.89 1.13 -1.48", "Se 0.02 0.01 -2.53", "Se -1.87 3.18 2.32", "Se -1.86 3.35 -2.53", "Ga 0.15 -2.00 0.92", "Ga 0.04 -2.20 -1.48", "Se 1.82 -3.21 2.32", "Se 1.97 -3.28 -2.53", "Ga 1.36 0.79 1.54", "Ga 1.75 1.01 -0.97", "Se 3.68 -0.02 2.38", "Se 3.69 0.03 -2.24", "Se 1.82 3.20 2.39", "Se 1.87 3.18 -2.24", "Ga -5.57 1.11 1.22", "Ga -5.60 1.07 -1.23", "Se -3.63 -0.05 2.48", "Se -3.80 -0.03 -2.47", "Ga -1.82 -5.38 1.22", "Ga -3.76 -2.17 1.24", "Ga -3.72 -2.15 -1.22", "Se -1.86 -3.12 2.48", "Se -1.93 -3.28 -2.47"], "landing_from_below": ["Zr -2.04 -1.18 -3.96", "Ga -1.49 1.25 1.27", "Ga -1.92 1.20 -1.19", "Se -0.14 -0.08 -2.50", "Se -1.90 3.37 2.44", "Se -1.87 3.31 -2.49", "Ga 0.34 -1.91 1.29", "Ga 0.08 -2.25 -1.18", "Se 1.97 -3.33 2.45", "Se 1.93 -3.26 -2.48", "Ga 0.96 0.56 1.24", "Ga 1.82 1.05 -1.02", "Se 3.60 -0.01 2.31", "Se 3.67 0.00 -2.27", "Se 1.79 3.11 2.30", "Se 1.83 3.18 -2.28", "Ga -5.53 1.09 1.24", "Ga -5.77 1.16 -1.20", "Se -3.54 0.10 2.29", "Se -3.83 -0.03 -2.40", "Ga -1.83 -5.34 1.24", "Ga -3.63 -2.09 1.26", "Ga -3.81 -2.20 -1.17", "Se -1.69 -3.12 2.29", "Se -1.93 -3.30 -2.39"], "deepest_minimum": ["Zr 0.00 0.00 -0.05", "Ga -1.77 1.02 1.59", "Ga -1.93 1.11 -1.53", "Se 0.00 0.00 -2.90", "Se -1.89 3.31 2.49", "Se -1.90 3.35 -2.49", "Ga 0.00 -2.04 1.58", "Ga 0.00 -2.23 -1.53", "Se 1.92 -3.30 2.49", "Se 1.95 -3.31 -2.49", "Ga 1.77 1.02 1.58", "Ga 1.93 1.11 -1.53", "Se 3.82 -0.02 2.49", "Se 3.85 -0.03 -2.49", "Se 1.89 3.31 2.49", "Se 1.90 3.35 -2.49", "Ga -5.61 1.08 1.23", "Ga -5.62 1.08 -1.21", "Se -3.82 -0.02 2.49", "Se -3.84 -0.03 -2.49", "Ga -1.87 -5.40 1.23", "Ga -3.71 -2.14 1.25", "Ga -3.72 -2.15 -1.21", "Se -1.92 -3.30 2.49", "Se -1.95 -3.31 -2.49"], "top_of_the_path": ["Zr -1.96 -1.06 -3.76", "Ga -1.61 1.25 1.07", "Ga -2.01 1.15 -1.37", "Se 0.04 0.01 -2.53", "Se -1.96 3.33 2.35", "Se -1.90 3.32 -2.55", "Ga 0.37 -1.78 1.37", "Ga 0.16 -2.14 -1.10", "Se 1.99 -3.28 2.45", "Se 1.94 -3.24 -2.43", "Ga 0.82 0.72 1.23", "Ga 1.88 1.07 -0.96", "Se 3.77 -0.03 2.41", "Se 3.71 0.01 -2.21", "Se 1.74 3.01 2.31", "Se 1.85 3.16 -2.28", "Ga -5.52 1.09 1.25", "Ga -5.79 1.18 -1.18", "Se -3.52 0.10 2.28", "Se -4.06 -0.06 -2.61", "Ga -1.83 -5.37 1.24", "Ga -3.65 -2.07 1.22", "Ga -3.88 -2.16 -1.20", "Se -1.69 -3.10 2.22", "Se -1.88 -3.23 -2.24"]}, "run_times": ["relaxation with r²SCAN+rVV10 in our DFT code (4 atoms): 10 s on 8 vCPUs (AMD EPYC).", "starting structures, relaxed by the learned potential PET-MAD-S 1.6 (63 atoms): 33 s on 4 vCPUs (AMD EPYC).", "r²SCAN+rVV10 relaxations in our DFT code, with searches for lower electronic states, 40 runs (63 to 64 atoms): 45 to 1,174 s each on 16 vCPUs (AMD EPYC, AMD EPYC 9755, Intel Xeon, Intel Xeon 6975P-C).", "a search for resting places and paths, by the learned potential PET-MAD-S 1.6 (64 atoms): 2,354 s on 8 vCPUs (AMD EPYC).", "r²SCAN+rVV10 climbing elastic band in our DFT code, with a search for lower electronic states at its top, 11 runs (64 atoms): 369 to 3,082 s each on 16 vCPUs (AMD EPYC, AMD EPYC 9755, Intel Xeon).", "single points in our DFT code, with searches for lower electronic states, by r²SCAN+rVV10, rev-vdW-DF2, RPBE, 6 runs (1 to 64 atoms): 116 to 1,781 s each on 16 vCPUs (AMD EPYC, AMD EPYC 9755, Intel Xeon).", "HSE06+rVV10 single point in our DFT code, started from r²SCAN+rVV10's, with searches for lower electronic states, 4 runs (64 atoms): 30 to 54 s each on one H100.", "single points in our DFT code, with searches for lower electronic states, by r²SCAN+rVV10 (63 atoms): 153 s on 16 vCPUs (Intel Xeon).", "HSE06+rVV10 single point in our DFT code, started from r²SCAN+rVV10's, with searches for lower electronic states, 2 runs (1 to 63 atoms): 15 to 31 s each on one H200.", "r²SCAN+rVV10 single points of the free atom in our DFT code, from 2 starts of its spin, with searches for lower electronic states (1 atoms): 251 s on 8 vCPUs (Intel Xeon).", "rev-vdW-DF2 single points of the free atom in our DFT code, from 2 starts of its spin, with searches for lower electronic states (1 atoms): 97 s on 8 vCPUs (AMD EPYC).", "RPBE single points of the free atom in our DFT code, from 2 starts of its spin, with searches for lower electronic states (1 atoms): 145 s on 8 vCPUs (Intel Xeon).", "HSE06+rVV10 single points of the free atom in our DFT code, from 2 starts of its spin, with searches for lower electronic states (1 atoms): 185 s on 8 vCPUs (AMD EPYC).", "r²SCAN+rVV10 relaxation of the solid metal in our DFT code (2 atoms): 18 s on 8 vCPUs (Intel Xeon)."]}